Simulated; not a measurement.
{"formula": "AlRhO2", "space_group": "R-3m", "property": "magnetocrystalline anisotropy and orbital moments", "method": {"name": "r²SCAN with spin–orbit coupling, by second variation with a local stand-in for r²SCAN's exchange–correlation kernel in the spins' response", "program": "dft", "known_error": "On 20 ferromagnetic metals in our tests, given their measured structures and orders, it had the measured easy direction for 15 and the anisotropy constant within a factor of two for 10, but another order can reverse its sign."}, "notes": ["These values belong to the calculated collinear order, which may well not be the real one, and another order would have others.", "The finest k-mesh has 7,744 points, with 36 empty bands and a smearing of 0.1 eV.", "The remaining notes are on the crystal's structure and ground state.", "Without a U, r²SCAN can turn an insulating oxide or halide with moments into a metal.", "r²SCAN can give a metal moments that are too large, or that the real one lacks, and can choose the wrong order."], "caution": "The crystal's structure or ground state is in some doubt; see the notes after the results.", "values": {"anisotropy_constant_MJ_per_m3": null}, "structure": {"cell": {"a": 2.776, "c": 18.082}, "sites": [["Al", "3a", 0, 0, 0], ["Rh", "3b", 0, 0, 0.5], ["O", "6c", 0, 0, 0.3874]], "relaxed_in": "r²SCAN", "starting_structure": "a calculated one from the Alexandria database"}, "ground_state": {"method": "r²SCAN", "program": "dft", "energy_above_hull_meV_per_atom": 95, "magnetic_order": "ferromagnetic", "kind_of_order_is_decided_in_this_method": false}, "notes_on_the_results": {"notes": ["None of the figures below is given as a value, since it is an oxide or a halide that comes out as a metal, which is often false and then spoils the anisotropy.", "Spin–orbit coupling is added to the collinear state by second variation. In r²SCAN the spin moments within atomic spheres are Rh 0.32 μB. The net spin moment gives μ₀M = 0.12 T.", "The spins come out lying in the plane at right angles to c. Along c they cost 0.0374 meV per magnetic atom more, so K = −0.149 MJ/m³, to within about 0.066 from the k-points and their smearing.", "Orbital moments within atomic spheres, in second variation, with the spins along c and then along a, and positive where parallel to the atom's spin: Rh 0.070 and 0.053; O 0.003 and 0.001 μB.", "The remaining notes are on the crystal's structure and ground state.", "The magnetic order is undecided, since the lowest states are too close to rank with confidence."]}, "run_times": {"this_property": ["r²SCAN single point with force-theorem magnetic anisotropy (4 atoms, 968 k-points, spin-polarised): 36 s on 4 vCPUs (Intel Xeon).", "r²SCAN single point with force-theorem magnetic anisotropy (4 atoms, 968 k-points, 7,744-point k-mesh for the non-self-consistent bands, spin-polarised): 23 s on 16 vCPUs (Intel Xeon).", "pymatgen, Ewald sums of magnetic dipoles: 1 s on 4 vCPUs (AMD EPYC).", "Together these used 8.6 vCPU-minutes."]}}